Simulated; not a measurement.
{"formula": "Ti8IrAl2", "space_group": "Immm", "property": "relaxed structure and formation energy", "method": {"name": "r²SCAN", "program": "dft", "known_error": "On alloys and other crystals with few anions or none in our tests, it missed measured formation enthalpies by 0.05 eV per atom and volumes by 1.5% on average. Its competing phases and elements may have used any of our builds. Put on one zero, their energies agreed within 0.13 meV per atom in nine of ten, but about one magnetic run in fifty ended in another state."}, "notes": ["A learned potential took the relaxation's first steps, and DFT finished it. No distortion of lower symmetry was looked for, except any that an order of spins or orbitals brings, so the crystal may be unstable against one.", "The values with spin–orbit coupling rest on a further run, with no atom moved and the spins started along c. All the others leave it out.", "The hull is built from a list of measured and predicted phases of these elements, in the same method. Most of those were relaxed by a learned potential and then loosely by DFT, which in a few left the potential's cell as it was.", "In our tests the cohesive energies of 22 transition metals missed by 0.4 eV per atom on average, and a compound carries its elements' errors in proportion.", "The states at the Fermi level are averaged over about 0.1 eV.", "A label such as Ti1 counts that element's sites, in the structure's order.", "The formation energy is relative to ω-Ti (lower in r²SCAN than its usual form), fcc Ir and fcc Al.", "Our list of phases has no other structure of this formula, so none was compared.", "r²SCAN can give a metal moments that are too large, or that the real one lacks, and can choose the wrong order."], "structure": {"cell": {"a": 4.516, "b": 6.167, "c": 13.308}, "sites": [["Ti", "4g", 0, 0.2691, 0], ["Ti", "4i", 0, 0, 0.1737], ["Ti", "8l", 0, 0.2306, 0.3614], ["Ir", "2b", 0, 0.5, 0.5], ["Al", "4j", 0.5, 0, 0.3121]], "relaxed_in": "r²SCAN", "before_relaxation": {"source": "a calculated one from the Alexandria database", "space_group": "Immm", "cell": {"a": 4.5, "b": 6.188, "c": 13.286}, "sites": [["Ti", "4g", 0, 0.2679, 0], ["Ti", "4i", 0, 0, 0.175], ["Ti", "8l", 0, 0.2281, 0.3611], ["Ir", "2b", 0, 0.5, 0.5], ["Al", "4j", 0.5, 0, 0.3115]]}}, "values": {"formation_energy_eV_per_atom": -0.355, "energy_above_hull_meV_per_atom": 77, "cohesive_energy_eV_per_atom": 5.06, "band_gap_eV": 0.0, "states_at_fermi_level_per_eV_per_atom": 0.77, "unenhanced_sommerfeld_coefficient_mJ_per_K2_per_mol_of_atoms": 1.82, "density_g_per_cm3": 5.64, "volume_Å3_per_atom": 16.85, "magnetic_order": "antiferromagnetic", "kind_of_order_is_decided_in_this_method": true, "net_moment_μB_per_formula_unit": 0.0, "formation_energy_with_spin_orbit_eV_per_atom": -0.357, "band_gap_with_spin_orbit_eV": 0.0, "states_at_fermi_level_with_spin_orbit_per_eV_per_atom": 0.78, "dimensions_of_bonding": 3, "is_polar": false, "nearest_neighbours_Å": {"Ti–Ir": 2.48, "Ti–Al": 2.75, "Ti–Ti": 2.84}, "neighbours": {"Ti1": "2 Ir at 2.80 Å, 8 Ti (3 at 2.85, 4 at 2.92 and 1 at 3.32 Å) and 2 Al at 2.88 Å", "Ti2": "8 Ti (4 at 2.84, 2 at 2.85 and 2 at 2.87 Å), 4 Al (2 at 2.91 and 2 at 3.09 Å) and 2 Ir at 3.23 Å", "Ti3": "1 Ir at 2.48 Å, 3 Al (2 at 2.75 and 1 at 2.84 Å) and 7 Ti (6 at 2.84 to 2.92 and 1 at 3.32 Å)", "Ir": "12 Ti (4 at 2.48, 4 at 2.80 and 4 at 3.23 Å) [distorted cuboctahedron]", "Al": "12 Ti at 2.75 to 3.09 Å [anticuboctahedron]"}, "lowest_mixture_of_other_formulas": [{"formula": "Ti3Al", "space_group": "P6_3/mmc", "share_of_atoms": 0.641, "formation_energy_eV_per_atom": -0.296, "structure_is_from": "the Materials Project"}, {"formula": "Ti3Ir", "space_group": "Pm-3n", "share_of_atoms": 0.287, "formation_energy_eV_per_atom": -0.614, "structure_is_from": "the Materials Project"}, {"formula": "Ti13Ir8Al9", "space_group": "R3m", "share_of_atoms": 0.072, "formation_energy_eV_per_atom": -0.921, "structure_is_by_analogy": true}], "energy_above_that_mixture_meV_per_atom": 77}, "run_times": {"relaxation_and_ground_state": ["The learned potential PET-MAD, first guess at the structure, which DFT may not use (11 atoms): 10 s on 4 vCPUs (AMD EPYC).", "r²SCAN single point, 9 runs (11 atoms): from 8 s (200 k-points, light settings) to 33 s (200 k-points, spin-polarised, light settings) on 4 vCPUs (AMD EPYC), summing to 3.0 min.", "r²SCAN single point, 12 runs (spin-polarised): from 15 s (22 atoms, 100 k-points, light settings) to 90 s (22 atoms, 120 k-points, light settings) on 16 vCPUs, summing to 8.8 min.", "r²SCAN relaxation, 3 runs (spin-polarised, 6 steps): from 29 s (11 atoms, 192 k-points) to 64 s (22 atoms, 96 k-points) on 16 vCPUs (Intel Xeon), summing to 2.4 min.", "r²SCAN single point, 3 runs (22 atoms, 120 k-points, spin-polarised, light settings): 2.0 to 2.9 min each on 16 vCPUs (Intel Xeon), summing to 7.0 min.", "r²SCAN single point with band energies (22 atoms, 240 k-points, bands at 131 k-points, spin-polarised): 59 s on 16 vCPUs (AMD EPYC).", "r²SCAN single point with density of states (22 atoms, 64 k-points, 512-point k-mesh for the density of states, spin-polarised): 37 s on 16 vCPUs (Intel Xeon).", "r²SCAN+SOC single point with density of states (22 atoms, 64 k-points, 512-point k-mesh for the density of states): 2.1 min on 16 vCPUs (Intel Xeon).", "Together these used 6.0 vCPU-hours."]}}